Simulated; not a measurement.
{"formula": "C12H12N2O2", "space_group": "P2_1/c", "property": "relaxed structure and formation energy", "method": {"name": "r²SCAN+rVV10", "program": "dft", "known_error": "On molecular and organic crystals with hydrogen in our tests, none with a Hubbard U, it put 14 formation energies 0.1 eV per atom below their measured enthalpies, and made volumes 5% too small, on average. Its competing phases and elements may have used any of our builds. Put on one zero, their energies agreed within 0.13 meV per atom in nine of ten, but about one magnetic run in fifty ended in another state."}, "notes": ["The hull is built from a list of measured and predicted phases of these elements, in the same method. Most of those were relaxed by a learned potential and then loosely by DFT, which in a few left the potential's cell as it was.", "The formation energy leaves out zero-point energy, which matters with so much hydrogen.", "The cohesive energy is relative to free atoms, and not to free molecules.", "An organic compound can lie far above the hull and still keep, since its bonds change only over high barriers.", "The groups are judged by their atoms' distances, and leave out bonds to metals.", "A label such as C1 counts that element's sites, in the structure's order.", "The formation energy is relative to graphite, H₂ molecules, O₂ molecules and N₂ molecules.", "Our list of phases has no other structure of this formula, so none was compared.", "In a crystal of molecules, the gap in r²SCAN+rVV10 was typically 35 to 45% narrower than by G₀W₀ in our tests."], "structure": {"cell": {"a": 5.344, "b": 7.572, "c": 11.681, "beta": 89.74}, "sites": [["C", "4e", 0.0268, 0.0264, 0.2275], ["C", "4e", 0.0928, 0.002, 0.341], ["C", "4e", 0.1381, 0.0062, 0.0161], ["C", "4e", 0.1852, 0.5339, 0.641], ["C", "4e", 0.3165, 0.5831, 0.8654], ["C", "4e", 0.4624, 0.6419, 0.7747], ["H", "4e", -0.0272, 0.0505, 0.4089], ["H", "4e", 0.1452, 0.5938, 0.2938], ["H", "4e", 0.2441, 0.5914, 0.4663], ["H", "4e", 0.3685, 0.1673, 0.9368], ["H", "4e", 0.3779, 0.606, 0.9524], ["H", "4e", 0.3632, 0.2109, 0.7097], ["O", "4e", 0.2274, 0.1792, 0.9923], ["N", "4e", 0.3995, 0.6181, 0.6649]], "relaxed_in": "r²SCAN+rVV10", "before_relaxation": {"source": "a measured one from the Crystallography Open Database", "space_group": "P2_1/c", "cell": {"a": 5.316, "b": 8.108, "c": 11.737, "beta": 90.2}, "sites": [["C", "4e", 0.0389, 0.0309, 0.2274], ["C", "4e", 0.1081, 0.0033, 0.34], ["C", "4e", 0.1359, 0.0076, 0.0162], ["C", "4e", 0.1884, 0.5311, 0.6412], ["C", "4e", 0.3233, 0.587, 0.8629], ["C", "4e", 0.4599, 0.6453, 0.7733], ["H", "4e", 0.009, 0.0458, 0.4005], ["H", "4e", 0.1091, 0.5916, 0.2902], ["H", "4e", 0.2362, 0.5697, 0.468], ["H", "4e", 0.3366, 0.1713, 0.9468], ["H", "4e", 0.3747, 0.6079, 0.9392], ["H", "4e", 0.3926, 0.2075, 0.7108], ["O", "4e", 0.2162, 0.1732, 0.993], ["N", "4e", 0.3968, 0.6194, 0.6636]]}}, "values": {"formation_energy_eV_per_atom": -0.151, "energy_above_hull_meV_per_atom": 209, "cohesive_energy_eV_per_atom": 5.0, "band_gap_eV": 3.59, "gap_is_direct": false, "least_direct_gap_eV": 3.65, "density_g_per_cm3": 1.52, "volume_Å3_per_atom": 8.44, "magnetic_order": "none", "covalent_groups_of_non_metals_per_formula_unit": {"C12H12N2O2": 1}, "dimensions_of_bonding": 0, "is_polar": false, "nearest_neighbours_Å": {"H–O": 1.0, "C–H": 1.08, "C–N": 1.34}, "neighbours": {"C1, C2 and C5": "1 H at 1.08 Å and 2 C at 1.39 Å (C–C–C 118 to 120°)", "C3": "1 H at 1.10 Å, 1 O at 1.42 Å and 2 C at 1.51 and 1.53 Å", "C4": "1 N at 1.34 Å and 2 C at 1.39 and 1.51 Å", "C6": "1 H at 1.08 Å, 1 N at 1.34 Å and 1 C at 1.39 Å (N–C–C 123°)", "H1, H2, H3, H5 and H6": "1 C at 1.08 to 1.10 Å", "H4": "1 O at 1.00 Å, facing 1 N at 1.75 Å (O–H···N 172°)", "O": "1 H at 1.00 Å and 1 C at 1.42 Å", "N": "2 C at 1.34 Å (119° apart)"}, "lowest_mixture_of_other_formulas": [{"formula": "NH3·H2O", "space_group": "Pbca", "share_of_atoms": 0.5, "formation_energy_eV_per_atom": -0.675}, {"formula": "C", "share_of_atoms": 0.411}, {"formula": "CH4", "space_group": "I-43m", "share_of_atoms": 0.089, "formation_energy_eV_per_atom": -0.258, "structure_is_from": "the Materials Project"}], "energy_above_that_mixture_meV_per_atom": 209}, "measured": ["Measured at 180 K: a = 5.316 Å, b = 8.108 Å, c = 11.737 Å and β = 90.20° (Bjernemose and Bond, Acta Crystallographica E, 2005; COD 2205281). The relaxed volume is 6.6% smaller. In the measured cell, the relaxed fractional coordinates put every atom but H within 0.09 Å of its measured place, and every H within 0.22 Å. A measured place of H is often rough, above all where it was found with X-rays, which hardly see H and put it too near the atom that it is bonded to."], "notes_on_the_results": {"notes": ["DFT reaches this structure both by itself and after a learned potential has taken the relaxation's first steps. No distortion of lower symmetry was looked for, except any that an order of spins or orbitals brings, so the crystal may be unstable against one.", "Its volume ends 7% smaller and its cell's b ends 7% shorter than in the measured structure from which it began. The calculation leaves out thermal and zero-point expansion.", "The strongest bonds, judged by their lengths, form separate C₁₂H₁₂O₂N₂ groups, and the shortest contact between those is H–N at 1.75 Å. Between atoms other than H it is O–N at 2.74 Å.", "No moments survive from a start with parallel spins.", "The band gap is indirect, from the zone-boundary point k = (0.5, 0.5, 0.5) to Γ. The least direct gap lies at Γ. Here k is in the reciprocal axes of the conventional cell."]}, "run_times": {"relaxation_and_ground_state": ["The learned potential PET-MAD, first guess at the structure, which DFT may not use (56 atoms): 38 s on 4 vCPUs (AMD EPYC).", "r²SCAN+rVV10 single point, 2 runs (56 atoms, 24 k-points, spin-polarised): 10 to 14 s each on 16 vCPUs (AMD EPYC).", "r²SCAN+rVV10 relaxation, 5 runs (56 atoms): from 10 s (24 k-points, 2 steps) to 32 s (24 k-points, 17 steps) on 16 vCPUs (AMD EPYC), summing to 81 s.", "r²SCAN+rVV10 single point with band energies, 2 runs (56 atoms, 24 k-points): 11 s (bands at 27 k-points) and 19 s (bands at 76 k-points) on 16 vCPUs.", "Together these used 39 vCPU-minutes."]}}